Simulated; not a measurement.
{"property": "capture of carriers at a defect's level", "host": "α-Al₂O₃", "formula": "Al2O3", "space_group": "R-3c", "defect": "Ca on a site of Al next to Mg on a site of Al", "symbol": "Ca_Al–Mg_Al", "level": "(+2/+1)", "series": ["Capture at the levels of Ca_Al–Mg_Al in α-Al₂O₃", "Capture at the (+2/+1) level of Ca_Al in α-Al₂O₃, alone and with a neighbouring defect", "Capture at the (+2/+1) level of Mg_Al in α-Al₂O₃, alone and with a neighbouring defect"], "method": "Every value is calculated by DFT, and not measured, in our plane-wave PAW DFT code. Each is under its method's name: the screened hybrid HSE06; DD-r²SCAN, which is r²SCAN with a share of 1/ε∞ = 0.322 of unscreened exact exchange; the middle-range hybrid HISS; or plain r²SCAN, whose gap is too narrow. The cell has 190 sites, on r²SCAN's lattice, with one mean-value k-point and smooth cutoffs centred on 510 eV (HSE06 and HISS) and 540 eV (DD-r²SCAN and r²SCAN). Each charge's start came from a search of many sites, shapes and spins in r²SCAN and HSE06, on an earlier build. HSE06 relaxed those starts. To find two states that a downhill path joins, one charge's structure is then given the other charge and relaxed. Each method relaxed both states at those spins, and followed each along the line through the minima, with closed shells kept unpolarised. Lower electronic states were searched for at both minima's structures, and not at the other points. The points take a looser SCF tolerance than the default, which moved a test's energy by under 0.2 meV. Where the carrier leaves its orbital on the defect, the difference of the two curves is extended as a straight line. Levels have Kumagai and Oba's correction (Phys. Rev. B 89, 195205), and count from that method's own band edges. The ions beyond the cell are added, as a second vibration that a point charge displaces, to the relaxation energies, Huang–Rhys factors, light, barriers and cross-sections. Cross-sections follow Alkauskas, Yan and Van de Walle (Phys. Rev. B 90, 075202), on each method's anharmonic curves. All take HSE06's electron–phonon coupling with the bands within 26 meV of the edge, uncorrected for the cell's charge, and a point charge's Sommerfeld factor at HSE06's harmonic mean mass. That analysis is by our own code. There is no spin–orbit coupling, dispersion term, vibrational entropy or narrowing of the gap by vibrations.", "lab_check": {"result": "This kind missed most of the marks that were set before it was compared with measurements. Only its levels passed. The figures are HSE06's, mostly for Si, Ge and GaN, and no gate oxide or silicon nitride was checked.", "levels": "Passed in HSE06 and DD-r²SCAN, and missed in the other two. 55 of 57 were found, and missed by 0.13 eV on average (10% of the gap), and by up to 0.67. DD-r²SCAN's missed by 0.13, HISS's by 0.18 and r²SCAN's by 0.28. Differences within a host missed by 0.14 eV, which is 90% of their mean size, though those over 0.2 eV had the right sign in 93% of pairs. The only three in oxides (Ga₂O₃ and ZnO) were all about 0.4 eV too shallow (34 to 71% of their depth). HSE06's gaps of GaN and AlN are 8% too narrow, and the other hybrids' 5 to 16% too wide. Oxides' gaps may be further off.", "relaxation_energies": "Missed. 20 were too large by 0.17 eV on average (53% of the measured mean), as an offset and not a factor, and the other hybrids' were larger still. In GaN about 0.07 eV of that comes from how the measured ones are defined. Changes within a host were good to 28%, and those over 0.1 eV had the right sign in 96% of pairs. Ten phonon energies were 37% too low, largely as they leave out the ions beyond the cell.", "light": "Missed. All 16 energies were too low, by 0.45 eV on average (17%; DD-r²SCAN's missed by 12% and HISS's by 11%) and by up to 1.3 in ZnO, though changes over 0.2 eV within a host all had the right sign. Ten widths in GaN were within 11% on average, but their order was unreliable.", "cross_sections": "Missed badly. 30 of 44 got a value. The 16 that release under three times their relaxation energy were off by a median factor of 10, and by up to 10⁵. The other 14 were off by a median factor of about 6,000, and by up to 10¹⁰ or more, nearly all too low, as were all 7 at attractive centres.", "barriers": "Missed. The cross-sections' own had a value for only 11, which missed by 0.02 eV on average, or as much as their size. Of the 16 classical barriers on the curves, 8 were under 0.1 eV, and the rest were 0.12 to 2.3 eV. So a high barrier or a small cross-section here doesn't show that the real capture is slow."}, "known_error": "A random sample, of 69 levels of 25 defects, was repeated in HSE06 in a cell about twice as large, at one k-point. In gaps over 2 eV the levels moved by 0.3% of the gap on average, the relaxation energies by 1.5% of their mean and the barriers by 5% of theirs. In narrower gaps those were 1.3%, 7% and 27%, the last mostly in a few cases. Cross-sections typically moved under twofold, but at worst by over 10⁵ (in Ge). By the later, fuller set of those repeats, about one in nine distances between the minima, and one in seven Huang–Rhys factors, moved by 10% or more. Searching 26 crossings in all coordinates changed their barriers by about 20% of their mean, and lowered 5 by over 0.1 eV. In a small cell, VASP's HSE06 repeated 172 sums of the two relaxation energies to 0.3% of their mean in the wider gaps, and to 0.5% in the narrower. In one more it ended in another electronic state, and was 55% higher. A barrier that rests on an extended curve is rough. Searching 61 defects again, with three times the random moves, found a lower state at 7 of their 183 stable charges (4%).", "definitions": "Q is the mass-weighted distance along the straight line from the higher charge's minimum (x = 0) to the lower's (x = 1). A charge's relaxation energy is its energy at the other's structure above its own minimum. Its phonon energy is from the cell's curvature along Q about that minimum, and its Huang–Rhys factor counts the phonons in its relaxation. A barrier on the curves is the least classical energy at which the two states meet, with the carrier at its band's edge. Tunnelling or a crossing off the line can make a real activation energy far lower, and a repulsive centre's field adds to it. Marcus's is (released − λ)²/4λ, for the mean relaxation energy λ, where the two are within twofold. A capture is inverted if it releases more than the final charge's relaxation energy. Light's energies are vertical ones, between the level and that band's edge. They're given where they lie in the gap and both charges keep the carrier on the defect, and don't show that it glows. A width is at half height, for a Gaussian. It takes one vibration along the line for all those in the cell, and so is narrower than they would give wherever soft and stiff ones both take part. A cross-section is for direct capture by many phonons alone, into one final structure, and is the coefficient over √(3kT/m), with the density-of-states mass. It leaves out capture through excited or hydrogen-like states, other vibrations, Auger capture and light, so a real one can be far larger. The carrier is taken to be in its band, though many oxides trap holes by themselves. A host's atom between the sites, with an empty site beside it, has sometimes just swung aside by about 1 Å, with its bonds whole. A small v is a vacancy.", "notes_with_values_in_HSE06_unless_they_name_another_method": ["Some of these results are doubtful; see the notes after them."], "band_gap_eV": {"HSE06": 8.11, "DD-r²SCAN": 10.15, "HISS": 9.45, "r²SCAN": 7.15}, "level_above_valence_band_eV": {"HSE06": 0.25, "DD-r²SCAN": 1.2, "HISS": 0.66, "r²SCAN": -0.29}, "distance_between_the_minima_u½Å": {"HSE06": 1.61, "DD-r²SCAN": 1.69, "HISS": 1.7, "r²SCAN": 0.88}, "longest_move_of_an_atom_Å": {"HSE06": 0.16, "DD-r²SCAN": 0.17, "HISS": 0.17, "r²SCAN": 0.07}, "part_of_each_relaxation_energy_from_ions_beyond_the_cell_eV": 0.39, "states": [{"charge": 2, "net_spin_μB": 2, "structure_in_HSE06": "One Ca lies 0.37 Å from a 6-fold site of Al, with 6 O at 2.18 to 2.34 Å. One Mg lies on a 6-fold site of Al, with 6 O at 1.88 to 2.20 Å. Those two atoms are 3.40 Å apart. Of the host's other atoms, these have drawn together: O–O from 2.53 to 1.47 Å. Of the host's other atoms, these have drawn apart: Al–O from 1.86 to 2.56 Å.", "relaxation_is_a_rough_one_from_an_extended_curve_in": "HSE06, HISS and r²SCAN", "relaxation_energy_eV": {"HSE06": 1.31, "DD-r²SCAN": 1.42, "HISS": 1.48, "r²SCAN": 0.52}, "phonon_energy_meV": {"HSE06": 55, "DD-r²SCAN": 59, "HISS": 58, "r²SCAN": 36}, "Huang_Rhys_factor": {"HSE06": 20.0, "DD-r²SCAN": 21.0, "HISS": 22.0, "r²SCAN": 7.2}}, {"charge": 1, "net_spin_μB": 1, "structure_in_HSE06": "One Ca lies 0.39 Å from a 6-fold site of Al, with 6 O at 2.09 to 2.38 Å. One Mg lies on a 6-fold site of Al, with 6 O at 1.88 to 2.21 Å. Those two atoms are 3.36 Å apart. Of the host's other atoms, these have drawn together: O–O from 2.53 to 1.47 Å. Of the host's other atoms, these have drawn apart: Al–O from 1.86 to 2.55 Å.", "relaxation_energy_eV": {"HSE06": 1.57, "DD-r²SCAN": 1.9, "HISS": 1.91, "r²SCAN": 0.65}, "phonon_energy_meV": {"HSE06": 66, "DD-r²SCAN": 68, "HISS": 67, "r²SCAN": 64}, "Huang_Rhys_factor": {"HSE06": 22.0, "DD-r²SCAN": 26.0, "HISS": 26.0, "r²SCAN": 7.6}}], "electron_capture": {"reaction": "Ca_Al–Mg_Al(+2) + e⁻ → Ca_Al–Mg_Al(+1)", "centre": "attractive", "energy_released_eV": {"HSE06": 7.86, "DD-r²SCAN": 8.95, "HISS": 8.78, "r²SCAN": 7.44}, "barrier_rests_on_an_extended_curve_in": "HSE06, DD-r²SCAN, HISS and r²SCAN", "barrier_on_the_curves_eV": {"HSE06": "over 2.5", "DD-r²SCAN": "over 2.5", "HISS": "over 2.5", "r²SCAN": "over 2.5"}, "Marcus's_barrier_eV": {"HSE06": "over 2.5", "DD-r²SCAN": "over 2.5", "HISS": "over 2.5", "r²SCAN": "over 2.5"}, "emitted_light_eV": {"HSE06": 6.29, "DD-r²SCAN": 7.05, "HISS": 6.87, "r²SCAN": 6.79}, "its_width_at_0_K_eV": {"DD-r²SCAN": 0.92, "HISS": 0.93, "r²SCAN": 0.55}, "doubts_on_the_cross_section": "In HSE06 the capture releases over three times its relaxation energy, where one vibration gives far too little, and other routes usually take over. The coupling was taken at a minimum beyond the stretch over which the curves follow one orbital, so it may be another orbital's. An attractive centre often captures much faster through its hydrogen-like states.", "direct_multiphonon_cross_section_at_300_K_cm²": {"HSE06": "under 1e-24", "DD-r²SCAN": "under 1e-24", "HISS": "under 1e-24", "r²SCAN": "under 1e-24"}, "in_HSE06": {"coupling_eV_per_u½Å": 0.012, "coupling_taken_at": "Ca_Al–Mg_Al(+2)", "Sommerfeld_factor_at_300_K": 20.0}}, "hole_capture": {"reaction": "Ca_Al–Mg_Al(+1) + h⁺ → Ca_Al–Mg_Al(+2)", "centre": "repulsive", "energy_released_eV": {"HSE06": 0.25, "DD-r²SCAN": 1.2, "HISS": 0.66, "r²SCAN": -0.29}, "barrier_rests_on_an_extended_curve_in": "HSE06", "barrier_on_the_curves_eV": {"DD-r²SCAN": 0.01}, "Marcus's_barrier_eV": {"HSE06": 0.25, "DD-r²SCAN": 0.03, "HISS": 0.16, "r²SCAN": 0.33}, "absorbed_light_that_frees_the_carrier_eV": {"HSE06": 1.82, "DD-r²SCAN": 3.1, "HISS": 2.58, "r²SCAN": 0.36}, "doubts_on_the_cross_section": "The coupling was taken at a minimum beyond the stretch over which the curves follow one orbital, so it may be another orbital's.", "direct_multiphonon_cross_section_at_300_K_cm²": {"HSE06": 4.5e-21, "DD-r²SCAN": 7.8e-18, "HISS": 1.7e-19, "r²SCAN": 5.7e-24}, "its_range_among_the_hybrids_in_decades": 3.2, "in_HSE06": {"coupling_eV_per_u½Å": 0.033, "coupling_taken_at": "Ca_Al–Mg_Al(+2)", "Sommerfeld_factor_at_300_K": 0.0013, "coefficient_at_300_K_cm³_per_s": 3.6e-14, "cross_section_cm²": {"150 K": 1.2e-22, "450 K": 5e-20}, "its_activation_energy_near_300_K_eV": 0.16}}, "agreement_between_methods": {"the_level_lies": {"in the gap's lower half": "HSE06, DD-r²SCAN and HISS", "outside the gap": "r²SCAN"}, "the_lower_barrier_on_the_curves_is": {"the hole's": "HSE06, DD-r²SCAN, HISS and r²SCAN"}, "the_electron's_capture_is": {"inverted": "HSE06, DD-r²SCAN, HISS and r²SCAN"}, "the_hole's_capture_is": {"not inverted": "HSE06, DD-r²SCAN, HISS and r²SCAN"}, "range_of_λ_among_the_hybrids_as_percent_of_its_mean": 16}, "atoms_in_HSE06": {"orbital_that_takes_the_carrier": "By Löwdin's projections at x = 0.5 and one k-point, which can make like atoms differ, it has 40% on O7 (mostly p) and 33% on O13 (mostly p), and 12% on the half of the atoms that is furthest from the defect.", "bonds_and_near_distances_that_change_most_Å_from_+2_to_+1": ["O7–O13 2.15 → 2.39", "Al4–O13 1.976 → 1.813", "Al2–O13 2.098 → 1.976", "O7–Ca1 2.185 → 2.088", "Al2–O12 1.822 → 1.901", "Al3–O15 1.900 → 1.979", "Al1–O7 1.869 → 1.796"], "columns": "atom | place at x = 0, in Å from the defect's middle | move to x = 1, in Å | moments at x = 0 and 1, in μB | Bader charges likewise", "nearest_atoms": ["Ca1 | -0.04 -1.34 -1.05 | 0.04 0.05 0.01 | 0.04 0.02 | 1.59 1.57", "Mg1 | 0.04 1.34 1.05 | 0.00 0.00 0.00 | 0.00 0.00 | 1.75 1.75", "O1 | 0.77 2.97 1.65 | 0.00 0.00 0.00 | 0.00 0.00 | -1.72 -1.72", "O2 | 0.98 -0.24 1.54 | 0.00 0.00 0.00 | 0.02 0.01 | -1.71 -1.71", "O3 | -1.81 1.20 1.69 | 0.00 0.00 0.00 | 0.00 0.00 | -1.71 -1.71", "O4 | -0.99 0.67 -0.58 | 0.00 0.02 0.00 | 0.00 0.00 | -0.92 -0.91", "O5 | -0.94 2.14 -0.62 | 0.00 0.01 0.00 | 0.00 0.00 | -0.89 -0.89", "O6 | 2.04 -1.63 -0.52 | 0.02 -0.01 0.01 | 0.39 0.39 | -1.35 -1.35", "O7 | -1.19 -3.12 -0.52 | 0.12 0.11 -0.01 | 0.42 0.00 | -1.32 -1.67", "O8 | 1.45 1.25 -0.64 | 0.00 -0.01 0.00 | 0.01 0.00 | -1.70 -1.70", "O9 | 0.73 -0.13 -2.82 | 0.01 0.02 -0.02 | 0.01 0.00 | -1.68 -1.69", "O10 | -1.54 -1.43 -2.77 | 0.01 0.00 0.00 | 0.01 0.01 | -1.68 -1.68", "O11 | 0.73 -2.73 -2.76 | 0.02 0.01 -0.02 | 0.00 0.00 | -1.68 -1.69", "O12 | -1.60 -1.28 1.48 | -0.03 -0.01 0.02 | 0.00 0.00 | -1.72 -1.72", "Al1 | -0.02 -4.31 0.33 | -0.02 0.06 -0.04 | 0.01 0.00 | 2.59 2.59", "Al2 | -2.42 -2.77 0.85 | 0.01 -0.07 -0.10 | 0.01 0.00 | 2.58 2.59", "O13 | -3.11 -4.09 -0.63 | -0.09 0.00 0.06 | 0.42 0.00 | -1.34 -1.72", "O14 | 3.85 -2.80 -0.65 | 0.02 0.00 0.00 | 0.45 0.45 | -1.32 -1.32", "Al3 | -2.37 -5.61 -1.45 | -0.05 0.06 0.06 | 0.01 0.00 | 2.59 2.59", "Al4 | -4.83 -4.18 0.34 | 0.03 -0.01 -0.06 | 0.02 0.00 | 2.59 2.59", "O15 | -1.66 -6.82 -2.73 | -0.02 0.01 0.01 | 0.00 0.00 | -1.72 -1.72"]}, "curves_in_HSE06": {"columns": "x | Q in u½Å | the cell's energy in eV above its own minimum, of Ca_Al–Mg_Al(+2) | of Ca_Al–Mg_Al(+1). Brackets mark a point that the curve leaves out, as one charge's electrons are changing their state there or before it, and a dash one that wasn't obtained.", "points": ["-1.58 | -2.54 | 2.611 | –", "-1.17 | -1.89 | 1.409 | –", "-0.78 | -1.26 | 0.610 | –", "-0.40 | -0.64 | 0.156 | (1.521)", "0.00 | 0.00 | 0.000 | (1.175)", "0.25 | 0.40 | 0.056 | 0.726", "0.50 | 0.81 | 0.210 | 0.326", "0.75 | 1.21 | (0.413) | 0.082", "1.00 | 1.61 | (0.560) | 0.000", "1.33 | 2.14 | (0.733) | 0.145", "1.66 | 2.68 | (1.183) | 0.608", "2.00 | 3.22 | – | 1.410", "2.34 | 3.78 | – | 2.613"]}, "host_crystal": {"primitive_cell_Å": ["-4.7596 0.0000 0.0000", "2.3798 -4.1219 0.0000", "-2.3798 1.3740 4.3321"], "supercell_matrix": [[-2, -3, -1], [0, 2, -1], [3, 0, -1]], "nearest_image_Å": 12.7, "means_over_directions_in_r²SCAN": {"optical_permittivity": 3.1, "static_permittivity": 10.1, "mean_longitudinal_optical_phonon_meV": 108}, "masses_of_one_band_and_valley_in_HSE06": {"electron": {"density_of_states": 0.38, "harmonic_mean": 0.38}, "hole": {"density_of_states": 2.1, "harmonic_mean": 0.9}}}, "notes_on_the_results": {"notes_with_values_in_HSE06_unless_they_name_another_method": ["The search for starts, in HSE06 or r²SCAN, met a state well under its own lowest Ca_Al–Mg_Al(+2), at this charge or another, in which the host had rearranged further or another defect had formed. That state wasn't taken as a start.", "In r²SCAN the search's lowest Ca_Al–Mg_Al(+2) had a net spin of 4 μB, but that method's values here are at HSE06's spin.", "The search for starts, in HSE06 or r²SCAN, met a state well under its own lowest Ca_Al–Mg_Al(+1), at this charge or another, in which the host had rearranged further or another defect had formed. That state wasn't taken as a start.", "In r²SCAN the search's lowest Ca_Al–Mg_Al(+1) had a net spin of 3 μB, but that method's values here are at HSE06's spin.", "In HSE06 the carrier changes its orbital on the defect between the minima. The curves keep to one orbital, so barriers beyond that change are less sure.", "In r²SCAN the level lies outside the gap, so one of the two charges would give up its carrier to a band."]}, "run_times": ["HSE06 relaxation and search for lower electronic states in our DFT code, 3 runs (190 atoms): 23 to 35 s each on one H100.", "HSE06 in our DFT code: both charges' relaxations, the points of both curves, and the searches for lower electronic states (190 atoms): 224 s on one H100.", "HSE06 relaxation of the perfect supercell, and band edges in the primitive cell, in our DFT code (190 atoms): 22 s on one H200.", "HSE06 electron–phonon couplings with the band edges in our DFT code (190 atoms): 146 s on one H100.", "DD-r²SCAN in our DFT code: both charges' relaxations, the points of both curves, and the searches for lower electronic states (190 atoms): 288 s on one H100.", "DD-r²SCAN relaxation of the perfect supercell, and band edges in the primitive cell, in our DFT code (190 atoms): 14 s on one H200.", "HISS in our DFT code: both charges' relaxations, the points of both curves, and the searches for lower electronic states (190 atoms): 291 s on one H100.", "HISS relaxation of the perfect supercell, and band edges in the primitive cell, in our DFT code (190 atoms): 28 s on one H200.", "r²SCAN in our DFT code: both charges' relaxations, the points of both curves, and the searches for lower electronic states (190 atoms): 1,083 s on 32 vCPUs (AMD EPYC 9755).", "r²SCAN relaxation of the perfect supercell, and band edges in the primitive cell, in our DFT code (190 atoms): 12 s on 32 vCPUs (AMD EPYC)."]}